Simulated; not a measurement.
{"formula": "YMgCu2", "space_group": "P6_3/mmc", "property": "surface energy and work function", "of": {"face": "(0 0 0 1)", "terminations": ["Y, with Cu at 1.34 Å beneath it as cut", "Cu, with Mg at 0.75 Å beneath it as cut"]}, "method": {"name": "r²SCAN on a slab", "program": "dft", "known_error": "In our r²SCAN tests, work functions were 0.2 eV too low on average and up to 0.7 (37 faces of 16 crystals), and five elements' mean surface energies within 21% of measurement; compounds' are untested."}, "notes": ["The surface stress is rough: in our test on one face of a metal, it went from 0.8 to 1.9 N/m with the mesh and the thickness.", "The cut breaks 22.6 Y–Cu (2.84 to 2.94 Å), 16.9 Y–Mg (3.34 Å) and 5.6 Cu–Cu (2.68 Å) bonds per nm², for the two new faces together.", "The slab's two sides differ, so its energy and stress are their means, and any pair of numbers is in the order of the terminations.", "The slab is bare and stoichiometric. A learned potential (PET-OMat) chose its cut and starting positions, from which r²SCAN relaxed it, with its middle held. A reconstruction may have been missed, and no other thickness was tried."], "caution": "The crystal's structure or ground state is in some doubt; see the notes after the results.", "values": {"mean_surface_energy_J_per_m2": 1.23, "work_function_eV": [2.6, 3.68], "mean_tensile_surface_stress_averaged_over_directions_N_per_m": 1.4, "outer_atoms_move_out_from_slab_middle_A": [{"Y": -0.1}, {"Cu": -0.24}]}, "structure": {"cell": {"a": 4.525, "c": 8.354}, "sites": [["Y", "2c", "1/3", "2/3", 0.25], ["Mg", "2a", 0, 0, 0], ["Cu", "4f", "1/3", "2/3", 0.5896]], "relaxed_in": "r²SCAN", "starting_structure": "a calculated one from the Alexandria database", "slab": {"atoms": 16, "thickness_A": 16.7, "surface_cell": {"a": 4.52, "b": 4.52, "gamma": 120.0}}}, "ground_state": {"method": "r²SCAN", "program": "dft", "energy_above_hull_meV_per_atom": 20, "magnetic_order": "none"}, "notes_on_the_results": {"notes": ["The remaining notes are on the crystal's structure and ground state.", "Learned potentials relaxed some other structures of this formula and put them higher, and DFT didn't calculate them, so one may still be lower."]}, "run_times": {"this_property": ["The learned potential PET-OMat, first guess at the structure, which DFT may not use (8 atoms): 8 s on 4 vCPUs (Intel Xeon).", "The learned potential PET-OMat, screening and relaxations of candidate slabs, 3 runs (at most 112 atoms): from 42 s (1 face) to 3.2 min (13 faces) on 16 vCPUs (Intel Xeon), summing to 4.6 min.", "r²SCAN relaxation in a fixed cell, 5 runs (cell with vacuum): from 19 s (16 atoms, 64 k-points, 4 steps) to 98 s (48 atoms, 20 k-points, 4 steps) on 16 vCPUs, summing to 4.7 min.", "r²SCAN single point, 4 runs: from 10 s (8 atoms, 1,152 k-points) to 81 s (8 atoms, 1,368 k-points) on 4 vCPUs (AMD EPYC), summing to 2.7 min.", "r²SCAN single point, 6 runs: from 23 s (16 atoms, 714 k-points) to 65 s (48 atoms, 42 k-points, cell with vacuum) on 16 vCPUs (AMD EPYC), summing to 4.4 min.", "Together these used 3.9 vCPU-hours.", "These runs were for 5 cuts of its faces together."]}}